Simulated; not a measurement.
{"step": "Ti(C6H6)(NH3)* → Ti(NH3)* + C6H6*", "abbreviations": {"C6H6": "benzene, C6H6"}, "face": "TiN(100)", "about": "Part of a network of reactions for the thermal atomic layer deposition of TiN on itself. The slab was cut from the crystal at rev-vdW-DF2's lattice (a = 4.230 Å), and is 6.4 Å thick, with its lowest 50% of atoms held and N and Ti outermost. In rev-vdW-DF2 it had the lowest surface energy of 6 endings with the film's own formula, of 6 low-index faces that aren't polar, each in its smallest cell. In rev-vdW-DF2's tests of this slab with Cl, CO and an adatom, a finer k-mesh than the energies' moved an energy of adsorption by up to 0.03 eV (1.4%), a wider cell (where the site was the same) by 0.010 eV (0.5%), and more held layers by 0.12 eV (6.2%), where the percentages are of those energies' mean size. Its low work function can bring the program's warning of density in the vacuum, but 7.5 Å more vacuum moved the energies of NH₃, NH₂ and Br by under 0.001 eV (0.1% of their binding). Vibrations are taken on a rigid slab, so by the reduced mass the stretch of a bond to one of its N, other than H's, can be a quarter or more too low.", "method": "Plane-wave PAW DFT in our DFT code. rev-vdW-DF2 made the structures and vibrations, from starts that learned potentials proposed, and r²SCAN+rVV10, optB88-vdW and RPBE are single points on those structures. optB88-vdW is close kin to rev-vdW-DF2, so their agreement shows little, and RPBE has no dispersion, so it binds large fragments too weakly. A star marks what is adsorbed. Each fragment is alone in its cell on a clean face, where a film that grows is crowded and rough. Energies are electronic, with no zero-point energy unless they say so. The slab is Ti48N48, with its lowest 48 atoms held, in a cell of 1.07 nm² by 27.5 Å, with a dipole correction. Its k-mesh is 2×2 shifted for structures and 3×3 for energies, which are extrapolated from a Gaussian smearing of 0.2 eV. Each energy had a search for lower electronic states. rev-vdW-DF2's also tested for a magnet, and the other methods have spin only where it found one. Wavenumbers are with the slab held still, so by the reduced mass the stretch of a bond to one of its atoms is too low, by up to about half where that atom is much the lighter. Reactants and products are each at their lowest found, and apart, from runs that aren't among those timed here. Atoms count as bonded within 1.22 times the sum of their covalent radii plus 0.1 Å, and hollows of different stacking aren't told apart.", "search": "The learned potential PET-MAD began 64 scans, and refined the lowest, which it also tried at 24 other places. Another learned potential climbed from 32 copies of the lowest tops. DFT tried 3 of the lowest paths, and a lower one may exist. Moves between sites and conformers are taken to be faster than the step. One calculator jumped between all these structures, which is the likely cause of any warning on its trajectory's energy.", "known_errors": ["Against 15 barriers of small molecules on Ru, Rh, Ir and NiAl, derived from measurements (three are those of functionals that match molecular beams, one of them RPBE), the mean absolute error was 0.41 eV (46% of the mean size) in rev-vdW-DF2, 0.50 (55%) in r²SCAN+rVV10, 0.35 (39%) in optB88-vdW and 0.16 (18%) in RPBE. On average rev-vdW-DF2 put the 7 from the gas 0.56 eV (77%) too low, the 5 splittings on the surface 0.29 eV (31%) too low and the 3 recombinations 0.28 eV (22%) too high. In rev-vdW-DF2, 29 differences between them of over 0.2 eV (0.87 on average) were 58% off, and 86% had the right sign. So rev-vdW-DF2 missed our pass mark (0.2 eV and 25%, with differences under 50% off and 85% right in sign). RPBE met it. Trends between faces are barely tested. No measured case had a halogen, a precursor or a large ligand, or was on Mo or a silicide.", "In all 26 whole reactions that were checked against tabulated enthalpies (of metal halides, carbonyls and RuO₄), all four methods put the way from the gaseous precursor to the film too far uphill, by a mean 1.6 to 1.9 eV a molecule (47% to 57% of the mean size). Their spread doesn't show this error, and how it's shared among the steps is unknown.", "A random 162 steps were searched again on PET-MAD alone, about three times as hard and from another seed. In rev-vdW-DF2 its top was over 0.1 eV lower (about 14% of a typical barrier) in 24, and that much higher in 11. Only 10 of the lower ones were converged saddles that lead to the products, and those were at most 0.5 eV lower.", "As a test of the program alone, VASP made r²SCAN+rVV10 single points on the same structures for 1099 steps of smaller fragments without spin. Its barriers differed from our DFT code's by a mean 0.004 eV (0.6% of their mean size), and by at most 0.03."], "outcome": "The top is a saddle that was converged on DFT's forces, with a negative curvature along its mode. DFT relaxations from its two sides gave the structures before and after it. Those could stop at 0.05 eV/Å, so either may be a shelf and no true minimum.", "top_above_the_reactants_eV": {"rev-vdW-DF2": 1.68, "r²SCAN+rVV10": 1.7, "optB88-vdW": 1.53, "RPBE": 1.45, "range": "0.25 eV, 16% of their mean size (0.17 eV without RPBE)"}, "reaction_energy_eV": {"rev-vdW-DF2": 1.55, "r²SCAN+rVV10": 1.8, "optB88-vdW": 1.43, "RPBE": 1.3, "range": "0.50 eV, 33% of their mean size (0.37 eV without RPBE)", "signs": "agree"}, "rates": {"about": "By transition-state theory, at kT/h over the highest in free energy of the top and the two sides, with no tunnelling, diffusion or count of equivalent paths. Where two fragments meet, a constant is per site, and is to be multiplied by both coverages. The adsorbate's atoms vibrate harmonically on a rigid slab, with imaginary modes and those under 50 cm⁻¹ raised to that, which understates the entropy of what is loosely bound.", "°C": [200, 300, 400], "forward": {"rev-vdW-DF2_zero_point_change_to_the_top_eV": -0.01, "rev-vdW-DF2_prefactor_over_the_top_at_300_°C_per_s": "4.5e+14", "log10_rate_constant_per_s": {"rev-vdW-DF2": [-3.3, -0.1, 2.2], "r²SCAN+rVV10": [-4.6, -1.0, 1.5], "optB88-vdW": [-1.6, 1.3, 3.3], "RPBE": [-0.7, 2.0, 3.9], "range": [3.9, 3.0, 2.4], "range_without_RPBE": [3.0, 2.3, 1.8]}}, "backward": {"rev-vdW-DF2_zero_point_change_to_the_top_eV": -0.06, "rev-vdW-DF2_prefactor_over_the_top_at_300_°C_per_s": "3.6e+12", "log10_rate_constant_per_s": {"rev-vdW-DF2": [11.7, 11.9, 12.0], "r²SCAN+rVV10": [13.0, 13.1, 13.1], "optB88-vdW": [12.1, 12.2, 12.3], "RPBE": [11.6, 11.8, 11.9], "range": [1.4, 1.3, 1.2], "range_without_RPBE": [1.3, 1.2, 1.1]}}}, "in_rev-vdW-DF2": {"apart": {"Ti(C6H6)(NH3)*": "Ti to 1 N and 4 Ti; C to 1 Ti; N to 1 Ti", "Ti(NH3)*": "Ti to 2 N and 2 Ti", "C6H6*": "no bond to the slab"}, "along_the_path": {"before": {"eV_against_the_top_on_the_structures_mesh": -0.47, "parting_Ti1–C6_Å": 2.29, "bonded": "Ti to 1 N and 4 Ti; C to 1 Ti"}, "top": {"eV_against_the_top_on_the_structures_mesh": 0.0, "parting_Ti1–C6_Å": 3.09, "bonded": "Ti to 1 N and 4 Ti"}, "after": {"eV_against_the_top_on_the_structures_mesh": -0.07, "parting_Ti1–C6_Å": 3.94, "bonded": "Ti to 1 N and 4 Ti"}}, "at_the_top": {"bonds_to_the_slab_Å": {"Ti1–N(s)": [1.9], "Ti1–Ti(s)": [2.85, 2.93, 2.96, 3.03]}, "own_bonds_Å": {"C2–C4": 1.39, "C4–C6": 1.41, "C6–C8": 1.41, "C8–C10": 1.39, "C2–C12": 1.41, "C10–C12": 1.41, "Ti1–N14": 2.25}, "bader_charge_e": 0.42, "bader_charges_e": {"Ti1": 0.75, "C2": -0.04, "C4": -0.04, "C6": -0.09, "C8": -0.03, "C10": -0.04, "C12": -0.07, "N14": -1.14}, "work_function_eV": {"clean": 3.17, "with_it": 2.35}, "d_band_centre_of_the_bonded_atoms_when_clean_eV": 0.79, "moment_of_the_cell_μB": 1.33, "largest_move_of_a_slab_atom_Å": 0.1, "wavenumbers_cm-1": "76i 36 48 50 54 70 95 98 113 130 142 259 365 383 400 416 463 572 593 654 677 782 807 860 936 948 965 992 1008 1021 1117 1134 1136 1152 1322 1338 1445 1447 1521 1539 1561 1570 2960 3033 3058 3071 3072 3084 3257 3356 3382", "structure_Å": "Ti1 0.00 0.00 1.86; C2 0.35 5.17 2.83; H3 1.10 5.96 2.76; C4 0.74 3.84 2.98; H5 1.80 3.58 3.05; C6 -0.24 2.83 3.08; H7 0.08 1.83 3.43; C8 -1.60 3.17 3.05; H9 -2.36 2.39 3.14; C10 -1.99 4.49 2.88; H11 -3.05 4.75 2.84; C12 -1.02 5.51 2.76; H13 -1.32 6.55 2.68; N14 -0.57 -1.11 3.73; H15 0.24 -1.62 4.12; H16 -1.21 -1.82 3.34; H17 -1.05 -0.65 4.51; Ti(s) 2.26 0.47 -0.09; Ti(s) -2.03 -0.39 -0.10; Ti(s) 0.56 -2.10 -0.09; Ti(s) -0.30 2.19 -0.10; N(s) 0.12 0.04 -0.03"}}, "notes": ["In r²SCAN+rVV10 the top lies below the reactants or the products, so the barrier is only the rise to the higher of those."], "run_times": ["a search for a fragment's poses with the learned potential PET-MAD (113 atoms): 904 s on 16 vCPUs (AMD EPYC).", "a search for a step's saddles with the learned potential PET-MAD (113 atoms): 3,198 s on 16 vCPUs (Intel Xeon).", "rev-vdW-DF2 search for a saddle and its ends in our DFT code, with the learned potential PET-MAD choosing the steps (113 atoms): 5,241 s on 16 vCPUs (AMD EPYC).", "rev-vdW-DF2 relaxation of a slab in our DFT code (96 atoms): 72 s on 16 vCPUs (Intel Xeon).", "rev-vdW-DF2 single point on a slab in our DFT code, with a search for lower electronic states, 2 runs (96 atoms): 30 to 1,072 s each on 16 vCPUs (AMD EPYC, Intel Xeon).", "r²SCAN+rVV10 single point on a slab in our DFT code, with a search for lower electronic states (96 atoms): 222 s on 16 vCPUs (AMD EPYC).", "optB88-vdW single point on a slab in our DFT code, with a search for lower electronic states (96 atoms): 52 s on 16 vCPUs (AMD EPYC).", "RPBE single point on a slab in our DFT code, with a search for lower electronic states (96 atoms): 204 s on 16 vCPUs (Intel Xeon).", "searches for saddles and their ends with a learned potential, and not DFT (113 atoms): 26 s on one shared H100.", "rev-vdW-DF2 single point on a slab in our DFT code, with a search for lower electronic states (113 atoms): 772 s on 32 vCPUs (Intel Xeon).", "r²SCAN+rVV10 single point on a slab in our DFT code, with a search for lower electronic states (113 atoms): 831 s on 32 vCPUs (AMD EPYC).", "optB88-vdW single point on a slab in our DFT code, with a search for lower electronic states (113 atoms): 284 s on 32 vCPUs (AMD EPYC).", "RPBE single point on a slab in our DFT code, with a search for lower electronic states (113 atoms): 1,068 s on 32 vCPUs (Intel Xeon).", "rev-vdW-DF2 force constants of an adsorbate by finite differences in our DFT code, 3 runs (113 atoms): 1,155 to 3,352 s each on 16 vCPUs (AMD EPYC, Intel Xeon)."]}